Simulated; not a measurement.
{"formula": "La3AuZn3", "space_group": "Imm2", "property": "Mössbauer parameters", "of": {"nucleus": "197Au"}, "method": {"name": "r²SCAN", "program": "dft", "known_error": "Those of linear gold(I) were 11 to 38% too small, and those of square-planar gold(III) up to 1.9 mm/s off, most of all where the measured one is near zero."}, "notes": ["Spin–orbit coupling is left out, which can move the gradients at and beside Au. In our tests it moved some heavy elements' by next to nothing, and Bi's in Bi₂Se₃ by over half.", "The line was fitted to shifts from −1.47 to +2.45 mm/s, so one outside that range may be further off."], "caution": "The crystal's structure or ground state is in some doubt; see the notes after the results.", "structure": {"cell": {"a": 3.81, "b": 4.597, "c": 20.301}, "sites": [["La", "2a", 0, 0, 0], ["La", "2a", 0, 0, 0.3778], ["La", "2b", 0, 0.5, 0.1859], ["Au", "2b", 0, 0.5, 0.6239], ["Zn", "2a", 0, 0, 0.5495], ["Zn", "2a", 0, 0, 0.8228], ["Zn", "2b", 0, 0.5, 0.7553]], "relaxed_in": "r²SCAN", "starting_structure": "a calculated one from the Alexandria database"}, "values": {"sites": {"Au": {"isomer_shift_mm_per_s": null, "quadrupole_splitting_mm_per_s": 4.59, "Vzz_1e21_V_per_m2": 43.1, "asymmetry": 0.19, "Vzz_axis": "along a"}}}, "ground_state": {"method": "r²SCAN", "program": "dft", "energy_above_hull_meV_per_atom": 50, "magnetic_order": "none", "kind_of_order_is_decided_in_this_method": false}, "notes_on_the_results": {"notes": ["The parameters are for atoms at rest. Velocities are for the γ ray of 77.3 keV. The splitting has the sign of eQVzz, for the ground level's tabulated quadrupole moment Q of +547 mb (Stone, IAEA, INDC(NDS)-0833, 2021).", "At Au the isomer shift comes out as +6.12 mm/s.", "By Löwdin's projections in the DFT code, Au's d orbitals hold 9.61 electrons, and dxy + dx²−y² − (dxz + dyz)/2 − dz² is −0.01, with z along the axis of Vzz. These counts move charge from anions to cations, so they compare only between sites with like neighbours, and to about 0.03 electron. A positive imbalance makes Vzz more positive, but uneven p orbitals, which aren't counted, often outweigh it.", "The isomer shift is against a source in Pt, from the density at the nucleus by a straight line that is fitted to the measured shifts of 12 sites. It misses those by nearly a fifth of their range, so the shift isn't given as a value.", "The remaining notes are on the crystal's structure and ground state.", "The magnetic order is undecided, since the lowest states are too close to rank with confidence."]}, "run_times": {"this_property": ["r²SCAN single point with electric field gradients (7 atoms, 2,352 k-points): 4.8 min on 4 vCPUs (Intel Xeon).", "r²SCAN single point with electric field gradients on a coarser k-mesh as a check (7 atoms, 1,296 k-points): 60 s on 4 vCPUs (Intel Xeon).", "r²SCAN single point (7 atoms, 560 k-points): 58 s on 4 vCPUs (AMD EPYC).", "Together these used 27 vCPU-minutes."]}}